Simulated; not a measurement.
{"material": "amorphous Si₇₉B₂₁ oxynitride with 22% N", "family": "silicate glasses and oxynitrides", "design": {"base": "Si", "second": "B", "second_percent": 21, "third": null, "third_percent": 0, "fourth": null, "fourth_percent": 0, "nitrogen": 22}, "nominal_atomic_percent": {"B": 7.76, "N": 13.87, "O": 49.19, "Si": 29.18}, "method": "The learned potential PET-MAD-S 1.6 cooled 6 melts of about 100 atoms (starting temperature 4200 to 4400 K) at 120 K/ps, with its pressure corrected to DFT's, to 45% of their starting temperature, and then to 300 K in a few ps. r²SCAN+rVV10 then relaxed each glass's atoms and volume at 0 K. Springs kept the hot anions from pairing. So fast a quench leaves more disorder than a real glass has, and the composition may really crystallise or unmix. VASP then calculated the cells in r²SCAN+rVV10 at one k-point, without spin. A cell counts as relaxed if no force is over 0.15 eV/Å. A learned potential proposes how the ions follow a strain or a field, and directions in which it slides are pinned. That can leave one cell's modulus a fifth too high. The moduli are Voigt's averages, an upper bound. Neighbours are counted within 1.32 times the cation's usual distance to its three nearest anions, and their means are over the cations. The mean bond length averages each kind of bond's median. The formation energy is from the elements' crystals and molecules, whose runs had their own cutoff and k-meshes, with no correction. The electrons' responses are plain r²SCAN's. The spectrum is of independent electrons on a finer mesh, with the empty bands raised by HSE06's shift. Tauc's line is fitted where α is 30,000 to 200,000 per cm, and no gap is given where it ends well below the cells' lowest transitions. The index is at 633 nm, from ε∞ in a finite field, with that spectrum's dispersion.", "check_against_measurements": {"summary": "Against measurements on dense films and bulk glasses of oxides and oxynitrides, this method's mean error, and its root-mean-square error in a change, were: density 1% low and 5% (45 cases); Young's modulus 18% low and 21% (29 cases); index 1% high and 3% (34 cases); dielectric constant κ 3% low and 37% (76 cases); Tauc gap 13% low and 23% (31 cases, and 1 with no value). Over amorphous materials of all sorts, they were 1% high and 2% for 50 bond lengths, and 1% high and 13% for 53 coordination numbers. No formation energy or thermal conductivity was compared.", "properties": {"density": {"bar": "met", "least_change_taken_as_resolved": "12%"}, "Young's modulus": {"bar": "missed, with an error in a change of 21% (23% among films), against a bar of 11% and 64% for predicting no change", "least_change_taken_as_resolved": "26%"}, "refractive index": {"bar": "missed, with an error in a change of 4.1% among films, against a bar of 3.5% and 19% for predicting no change", "least_change_taken_as_resolved": "7%"}, "dielectric constant κ": {"bar": "missed, with an error in a change of 37% (45% among films), against a bar of 15% and 90% for predicting no change", "least_change_taken_as_resolved": "45%"}, "Tauc gap": {"bar": "missed, with an error in a change of 23%, against a bar of 9% and 39% for predicting no change", "least_change_taken_as_resolved": "26%"}, "mean bond length": {"bar": "missed, with an error in a change of 2.7% among films, against a bar of 2% and 22% for predicting no change", "least_change_taken_as_resolved": "4%"}, "mean coordination number": {"bar": "missed, with an error in a change of 13% (15% among films), against a bar of 10% and 69% for predicting no change", "least_change_taken_as_resolved": "17%"}}}, "caution": "Some of these results are doubtful; see the notes after them.", "density_g_per_cm3": {"mean": 2.299, "standard_error": 0.056, "cells": 6}, "youngs_modulus_gpa": {"mean": 82.229, "standard_error": 6.4, "cells": 6}, "refractive_index": {"mean": 1.574, "standard_error": 0.016, "cells": 4}, "static_dielectric_constant": {"mean": 4.407, "standard_error": 0.098, "cells": 4}, "tauc_gap_ev": {"mean": 5.914, "standard_error": 0.35, "cells": 4}, "mean_coordination": {"mean": 3.748, "standard_error": 0.014, "cells": 6}, "mean_bond_length_angstrom": {"mean": 1.613, "standard_error": 0.001, "cells": 6}, "formation_energy_ev_per_atom": {"mean": -2.4, "standard_error": 0.011, "cells": 6}, "reuss_lower_bound_on_youngs_modulus_gpa": 74.301, "neighbours": {"B": {"N": {"number": 1.085, "median_distance_angstrom": 1.448}, "O": {"number": 1.766, "median_distance_angstrom": 1.37}}, "N": {"B": {"number": 0.614, "median_distance_angstrom": 1.448}, "Si": {"number": 2.265, "median_distance_angstrom": 1.733}}, "O": {"B": {"number": 0.28, "median_distance_angstrom": 1.37}, "Si": {"number": 1.723, "median_distance_angstrom": 1.624}}, "Si": {"N": {"number": 1.074, "median_distance_angstrom": 1.733}, "O": {"number": 2.914, "median_distance_angstrom": 1.624}}}, "spectrum": {"note": "Near and below the gap it includes the defect states that so fast a quench leaves.", "photon_energy_ev": [4.9, 5.4, 5.9, 6.4, 6.9, 7.4, 7.9, 8.4, 8.9], "epsilon_2": [0.001, 0.007, 0.07, 0.088, 0.171, 0.275, 0.478, 0.81, 1.08]}, "notes_on_the_results": {"known_limit": "Over the 6 cells of amorphous Si₇₉B₂₁ oxynitride with 22% N, 7 of the 47 B atoms have only two neighbours. The learned potential's fast quench often leaves such atoms, so boron's coordination here, and the properties that depend on it, needn't be a real glass's.", "remarks": ["HSE06's highest filled and lowest empty levels at Γ, which may be a defect's, lie 3.35, 5.53, 5.27, 5.01 eV apart in the cells. It puts the six levels on each side of the gap 0.99 eV further apart, on average, than r²SCAN does.", "Tauc's line is fitted to the cells' mean r²SCAN spectrum of independent electrons, raised by that much, where α is 30,000 to 200,000 cm⁻¹. α first reaches 10,000 cm⁻¹ at 5.75 eV and 100,000 cm⁻¹ at 7.90 eV.", "The cells' own indices are 1.534, 1.610, 1.576, 1.574, and those cells' mean density is 2.330 g/cm³."]}, "run_times": ["melt and quench on the learned potential PET-MAD-S 1.6 (with VASP's single points, to correct its pressure), 6 runs (98 to 103 atoms): 6,267 to 6,932 s each on 4 vCPUs (AMD EPYC).", "r²SCAN+rVV10 relaxation in VASP, 6 runs (98 to 103 atoms): 256 to 2,154 s each on 16 vCPUs (AMD EPYC).", "r²SCAN response to a field in VASP, 4 runs (100 to 103 atoms): 1,067 to 2,002 s each on 16 vCPUs (AMD EPYC).", "r²SCAN+rVV10 force constants in VASP, 4 runs (100 to 103 atoms): 436 to 606 s each on 16 vCPUs (AMD EPYC, Intel Xeon).", "r²SCAN+rVV10 elastic constants in VASP, 6 runs (98 to 103 atoms): 652 to 1,296 s each on 16 vCPUs (AMD EPYC, Intel Xeon).", "HSE06 levels in VASP, 4 runs (100 to 103 atoms): 126 to 162 s each on 16 vCPUs (AMD EPYC).", "r²SCAN optical spectrum in VASP, 4 runs (100 to 103 atoms): 464 to 563 s each on 16 vCPUs (AMD EPYC).", "r²SCAN response to a field in VASP (again, by damped steps, as the Born charges had missed their sum rule), 2 runs (100 to 103 atoms): 1,356 to 1,600 s each on 16 vCPUs (AMD EPYC, Intel Xeon)."]}